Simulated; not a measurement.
{"formula": "Tl2Te3", "space_group": "Cc", "property": "relaxed structure and ground state", "method": {"name": "vdW-DF3-opt2", "program": "VASP 6.6.1", "in_general": "The crystal is relaxed with density functional theory in VASP, a plane-wave PAW code, using vdW-DF3-opt2, a nonlocal van der Waals functional, with spin. DFT starts from a learned potential's guess (PET-MAD or PET-OMat) where that lies near the starting structure, and from the starting structure too where the guess goes far. A few collinear magnetic orders are tried wherever a moment survives, and the relaxation keeps the starting symmetry unless such an order lowers it. All this is at 0 K, for perfectly ordered crystals, without zero-point energy, spin–orbit coupling or a Hubbard U. VASP gives the energies, forces and stresses, and our own optimiser moves the atoms and the cell, with the stress corrected for the finite cutoff.", "caveats": ["Spin–orbit coupling, which is left out, may narrow or close this gap. In our tests on 202 insulators with thallium, pooled over methods from PBE and r²SCAN to hybrids and G₀W₀, it took 0.15 eV off the gap in the median, and up to 1.0."]}, "structure": {"cell": {"a": 11.943, "b": 6.704, "c": 10.273, "beta": 122.65}, "sites": [["Tl", "4a", 0, 0.0154, 0], ["Tl", "4a", 0.0735, 0.4175, 0.7392], ["Te", "4a", 0.2627, 0.2293, 0.5175], ["Te", "4a", 0.2832, 0.3501, 0.1372], ["Te", "4a", 0.3276, 0.0499, 0.8068]], "relaxed_in": "vdW-DF3-opt2", "starting_structure": "a calculated one from the Materials Project", "before_relaxation": {"space_group": "Cc", "cell": {"a": 12.097, "b": 6.817, "c": 10.457, "beta": 122.33}, "sites": [["Tl", "4a", 0, 0.005, 0], ["Tl", "4a", 0.0784, 0.4161, 0.7489], ["Te", "4a", 0.2714, 0.2302, 0.5261], ["Te", "4a", 0.2907, 0.3603, 0.1401], ["Te", "4a", 0.3293, 0.0441, 0.7971]]}}, "values": {"volume_Å3_per_atom": 34.63, "density_g_per_cm3": 7.59, "formation_energy_eV_per_atom": -0.135, "band_gap_eV": 0.27, "least_direct_gap_eV": 0.58, "magnetic_order": "none"}, "notes_on_the_results": {"notes": ["Relaxed Tl₂Te₃: space group Cc, 10 atoms in the primitive cell, 34.63 Å³ per atom, 7.59 g/cm³", "Neighbours: Tl1 has 7 Te at 3.32 to 3.72 Å and 1 Tl at 3.59 Å [1 more Te at 4.08 Å]. Tl2 has 8 Te at 3.45 to 3.79 Å and 1 Tl at 3.59 Å [1 more Te at 4.18 Å]. Te1 has 3 Te (1 at 2.90, 1 at 3.03 and 1 at 3.26 Å) and 4 Tl at 3.40 to 3.77 Å. Te2 has 2 Te at 3.03 and 3.08 Å and 6 Tl at 3.32 to 3.72 Å. Te3 has 3 Te (1 at 2.90, 1 at 3.08 and 1 at 3.26 Å) and 5 Tl at 3.48 to 3.79 Å.", "DFT ends in this structure from the starting structure. From a learned potential's guess it ends instead in another form, with space group Immm and 33.98 Å³ per atom, which is 33 meV per atom lower.", "Written out, that form is {\"group\": \"Immm\", \"cell\": {\"a\": 4.319, \"b\": 8.272, \"c\": 9.511}, \"sites\": [[\"Tl\", \"4i\", 0, 0, 0.2937], [\"Te\", \"2b\", 0, 0.5, 0.5], [\"Te\", \"4g\", 0, 0.2636, 0]]}", "Neighbours in that form: Tl has 8 Te (4 at 3.51, 2 at 3.53 and 2 at 3.54 Å). Te1 has 4 Te at 3.07 Å and 4 Tl at 3.53 Å. Te2 has 2 Te at 3.07 Å (89° apart) and 6 Tl (4 at 3.51 and 2 at 3.54 Å). The shortest Tl–Tl distance is 3.93 Å.", "What follows is of the first structure, and not of that form.", "Formation energy: −0.135 eV per atom, from hcp Tl (space group P6_3/mmc) and trigonal Te (space group P3_121).", "Magnetism: no moments survive from a start with parallel spins.", "Band gap (vdW-DF3-opt2): 0.27 eV, indirect, from a point near k = (0.42, 0, −0.58) to a point near k = (0, 0.43, 0). The least direct gap is 0.58 eV, at a point near k = (0.17, 0.54, −0.03). Spin–orbit coupling, which is left out, may narrow or close this gap. In our tests on 202 insulators with thallium, pooled over methods from PBE and r²SCAN to hybrids and G₀W₀, it took 0.15 eV off the gap in the median, and up to 1.0. Here k is in the reciprocal axes of the conventional cell."]}, "run_times": {"this_calculation": ["VASP, vdW-DF3-opt2 single point, 2 runs (10 atoms, spin-polarised, light settings): 40 s (15 k-points) and 72 s (12 k-points) on 16 vCPUs.", "The learned potential PET-OMat, finite-difference Hessian to precondition DFT's relaxation, 7 runs (10 atoms): 7 to 9 s each on 4 vCPUs (Intel Xeon), summing to 56 s.", "VASP, vdW-DF3-opt2 relaxation, 7 runs (10 atoms): from 3.1 min (12 k-points, 6 steps) to 18 min (36 k-points, 17 steps) on 16 vCPUs, summing to 71 min.", "VASP, vdW-DF3-opt2 single point with band energies (10 atoms, 60 k-points, bands at 256 k-points): 3.9 min on 16 vCPUs (AMD EPYC).", "Together these used 20 vCPU-hours."]}}